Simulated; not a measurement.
{"formula": "RbAg3ZrS4", "space_group": "P-43m", "property": "band gap", "method": {"name": "HSE06, without phonons or spin–orbit coupling, but for the values that name the coupling", "program": "dft", "known_error": "In our tests on nine compounds of Cu with an early transition metal, HSE06 was usually too wide, by 0.3 eV on average, and in two such oxides of Ag it was within 0.25."}, "structure": {"cell": {"a": 6.303}, "sites": [["Rb", "1a", 0, 0, 0], ["Ag", "3c", 0, 0.5, 0.5], ["Zr", "1b", 0.5, 0.5, 0.5], ["S", "4e", 0.2801, 0.2801, 0.2801]], "relaxed_in": "r²SCAN+rVV10", "starting_structure": "a calculated one from the Open Quantum Materials Database"}, "values": {"band_gap_eV": 2.39, "gap_type": "indirect", "valence_top_at": "R", "conduction_bottom_at": "Γ", "least_direct_gap_eV": 3.13, "least_direct_gap_at": "Γ", "band_gap_with_spin_orbit_eV": 2.33}, "ground_state": {"method": "r²SCAN+rVV10", "program": "dft", "energy_above_hull_meV_per_atom": 93, "band_gap_eV": 1.61, "magnetic_order": "none"}, "notes_on_the_results": {"notes": ["The gap with spin–orbit coupling is HSE06's, less the 0.06 eV that the coupling takes from the gap in r²SCAN on this structure."]}, "run_times": {"this_property": ["HSE06 single point with band energies (9 atoms, 54 k-points, bands at 1 k-point): 20 s on 16 vCPUs (Intel Xeon).", "r²SCAN single point, 2 runs (9 atoms): 10 s (54 k-points) and 17 s (256 k-points) on 4 vCPUs (Intel Xeon).", "r²SCAN single point with band energies, 2 runs (9 atoms, 54 k-points): 11 s (bands at 19 k-points) and 11 s (bands at 4 k-points) on 4 vCPUs (Intel Xeon).", "r²SCAN+SOC single point with band energies (9 atoms, 54 k-points, with a search for the band edges over many further k-points): 27 s on 16 vCPUs (Intel Xeon).", "Together these used 16 vCPU-minutes.", "Of these, the runs added for a study of the band edges with spin–orbit coupling (methods run: r²SCAN, r²SCAN+SOC) used 10 vCPU-minutes.", "A calculation may also rest on runs that weren't added for it."]}}